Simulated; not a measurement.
{"formula": "MnSnF6", "space_group": "R-3", "property": "Mössbauer parameters", "of": {"nucleus": "119Sn"}, "method": {"name": "r²SCAN", "program": "dft", "known_error": "In our tests its isomer shifts missed 27 measured ones by 0.12 mm/s on average, and its splittings were typically a quarter off, and too large for tin(II)."}, "notes": ["The parameters are for atoms at rest. Velocities are for the γ ray of 23.87 keV. They are calculated without the U, on the structure and in the magnetic order that r²SCAN+U gave. The splitting has the sign of eQVzz, for the excited level's tabulated quadrupole moment Q of −132 mb (Stone, IAEA, INDC(NDS)-0833, 2021).", "The hyperfine field rests on the calculated magnetic order, leaves out its orbital and dipolar parts, and isn't given as a value. At Sb in Pd₂MnSb it was 15% too large (Phys. Rev. C 13, OSTI 7362589).", "The isomer shift is against CaSnO₃ or SnO₂, from the density at the nucleus by a straight line that is fitted to the measured shifts of 27 sites. How well it ranks similar crystals hasn't been tested.", "Spin–orbit coupling is left out, which can move the gradients at and beside Sn. In our tests it moved some heavy elements' by next to nothing, and Bi's in Bi₂Se₃ by over half.", "The gradients are those of the magnetic state, whose order, uneven filling of the orbitals or slight distortion can give a site a gradient or an asymmetry that the structure's symmetry forbids.", "The remaining notes are on the crystal's structure and ground state.", "In our tests on five chlorides and bromides, the gap in r²SCAN with a U was up to 1.5 eV too narrow. We have tested no fluoride, whose gap may be several eV too narrow.", "r²SCAN+U can choose the wrong magnetic order, or give one to a crystal that really has none."], "structure": {"cell": {"a": 5.292, "c": 14.322}, "sites": [["Mn", "3a", 0, 0, 0], ["Sn", "3b", 0, 0, 0.5], ["F", "18f", 0.0119, 0.3845, 0.2468]], "relaxed_in": "r²SCAN+U (U = 1.7 eV on Mn)", "starting_structure": "a calculated one from the Open Quantum Materials Database"}, "values": {"sites": {"Sn": {"isomer_shift_mm_per_s": -0.28, "quadrupole_splitting_mm_per_s": 0.07, "Vzz_1e21_V_per_m2": -0.86, "asymmetry": 0.01, "Vzz_axis": "along c", "contact_hyperfine_field_T": null}}}, "ground_state": {"method": "r²SCAN+U", "program": "dft", "energy_above_hull_meV_per_atom": 0, "magnetic_order": "antiferromagnetic"}, "notes_on_the_results": {"notes": ["At Sn the calculation gives a contact hyperfine field of size 14.4 T.", "By Löwdin's projections, Sn's valence shell holds 0.71 s and 1.18 p electrons, of which the p orbital along the axis of Vzz holds 0.40 electrons, and the two across it 0.39 each on average. These counts move charge from anions to cations, so they compare only between sites with like neighbours, and to about 0.03 electron. In our tests an imbalance of under 0.2 electron followed the gradient poorly. In a few test crystals an s electron was worth about +3.6 mm/s of shift, and a p electron −0.4.", "The remaining notes are on the crystal's structure and ground state.", "The crystal's relaxation began in space group P-1 with 8 atoms in the primitive cell, and ended within 0.03 Å of the higher symmetry of space group R-3."]}, "run_times": {"this_property": ["r²SCAN single point, 2 runs (16 atoms, spin-polarised): 5 s (48 k-points) and 25 s (168 k-points) on 16 vCPUs.", "r²SCAN single point with electric field gradients (16 atoms, 168 k-points, spin-polarised): 39 s on 16 vCPUs (Intel Xeon).", "r²SCAN single point (16 atoms, 168 k-points, spin-polarised): 55 s on 16 vCPUs (Intel Xeon).", "Together these used 33 vCPU-minutes."]}}